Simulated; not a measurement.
{"formula": "SbOF3", "space_group": "P-1", "property": "point defect", "of": {"defect": "interstitial H"}, "method": {"name": "HSE06 supercell at one k-point, with the atoms held where r²SCAN+rVV10 left them after a search in PBEsol, and corrected for its size", "program": "VASP 6.6.1, with our DFT code for the band gap and the permittivities, and pydefect 0.10.1 for the correction"}, "notes": ["Charges from +1 to −1 were calculated, in a supercell of 60 atoms whose images lie 9.6 Å apart. There, at one mean-value k-point, away from Γ, VASP relaxed twelve defect structures with PBEsol, and then, with r²SCAN+rVV10, the best at each charge that the defect held. A relaxation stops, often at its first step in the second functional, once it is predicted to gain under 4 meV more in the first or 8 meV in the second, and that gain is counted. One that runs out of steps may have up to 50 meV left. The size correction (after Kumagai and Oba) uses a static permittivity of 2.9 to 7.2 by axis.", "VASP then ran HSE06 on four of the defect's structures and on the perfect cell, with the atoms held. Those are the states that were stable in r²SCAN or might become so, and the hybrid hasn't tested any other charge. The valence-band top is the perfect cell's highest level, moved by r²SCAN's step from its k-point to the true top, and the gap of 4.9 eV is HSE06's by our DFT code. These values leave out spin–orbit coupling, which hardly changes the ground state's gap.", "Only its likeliest places were calculated, so a lower one may have been missed. Only the nearest neighbours are listed, so longer bonds may be left out.", "The remaining notes are on the crystal's structure and ground state.", "The gap of a halide in r²SCAN+rVV10 is typically 25 to 35% too narrow, by our tests."], "caution": "Some of these results are doubtful; see the notes after them.", "structure": {"cell": {"a": 5.428, "b": 7.787, "c": 8.277, "alpha": 95.44, "beta": 115.02, "gamma": 100.42}, "sites": [["Sb", "2i", 0.0284, 0.0281, 0.2103], ["Sb", "2i", 0.0877, 0.3159, 0.5736], ["O", "2i", 0.0314, 0.7688, 0.6785], ["O", "2i", 0.1288, 0.8903, 0.3969], ["F", "2i", 0.0641, 0.8587, 0.0159], ["F", "2i", 0.184, 0.4475, 0.8003], ["F", "2i", 0.2336, 0.559, 0.5192], ["F", "2i", 0.3437, 0.1038, 0.9061], ["F", "2i", 0.4011, 0.1293, 0.2699], ["F", "2i", 0.4458, 0.2766, 0.6463]], "relaxed_in": "r²SCAN+rVV10", "starting_structure": "a calculated one from the Alexandria database"}, "values": {"host_band_gap_eV": 4.9, "stable_charges": [1, -1], "transition_levels": [{"charges": "+1/-1", "above_valence_band_eV": 3.65, "below_conduction_band_eV": 1.25}]}, "ground_state": {"method": "r²SCAN+rVV10", "program": "our DFT code", "energy_above_hull_meV_per_atom": 33, "magnetic_order": "none"}, "notes_on_the_results": {"notes": ["As the Fermi level rises through the gap, the defect's charge goes from +1 to −1. (+1/−1) lies 3.65 eV above the valence-band top and 1.25 eV below the conduction-band bottom. It takes more than one electron at once (negative U), and there the charge 0 lies 0.31 eV higher.", "Counting from the valence-band top, the study from r²SCAN+rVV10's energies, in the same gap, has (+1/−1) at 3.71 eV.", "At a charge of +1, it has 1 O at 1.00 Å. At a charge of −1, it has 1 O at 0.99 Å, and one F atom has moved 1.2 Å away from it.", "In r²SCAN+rVV10 the lowest state at a charge of −1 came from the proton's own structure, and lies 0.22 eV below the best from the other starting structures. From +1 to that state the H stays bonded to O, and one Sb–F bond lengthens from 2.00 to 2.92 Å.", "HSE06 often makes so wide a gap too narrow, by a few tenths of an eV or, in the widest, by over 2 eV, so levels may lie further from one edge or both than is given, and one just inside the true gap may be missed.", "The remaining notes are on the crystal's structure and ground state.", "The crystal's relaxation moved far from the starting structure.", "Another structure of this formula, one built by analogy with a form of IOF₃, in space group P2_12_12_1, whose strongest bonds, judged by their lengths, form a three-dimensional network, lies 27 meV per atom below the crystal."], "on_the_method": {"known_error": "This sort of defect wasn't checked systematically, but donors' levels deeper than 0.1 eV were 0.3 eV from measured ones on average, and anion vacancies' 0.5 eV."}}, "run_times": {"this_property": ["Our DFT code, r²SCAN single point (20 atoms, 40 k-points): 17 s on 4 vCPUs (AMD EPYC).", "Our DFT code, r²SCAN single point (20 atoms, 140 k-points): 16 s on 16 vCPUs (AMD EPYC).", "Our DFT code, r²SCAN single point with band energies, 2 runs (20 atoms, 40 k-points): 8 s (bands at 14 k-points) and 24 s (bands at 128 k-points) on 16 vCPUs (AMD EPYC).", "Our DFT code, HSE06 single point with band energies (20 atoms, 18 k-points, bands at 1 k-point): 51 s on 16 vCPUs (AMD EPYC).", "Our DFT code, r²SCAN single point with band energies (20 atoms, 72 k-points, bands at 4 k-points): 8 s on 16 vCPUs (AMD EPYC).", "Our DFT code, r²SCAN DFPT Γ-point phonons, permittivity and Born charges with their ground state (20 atoms, 40 k-points, further k-points of its own for the field's response): 82 s on 16 vCPUs (Intel Xeon).", "pydefect, finite-size charge corrections, 16 runs: 2 to 3 s each on 4 vCPUs (AMD EPYC), summing to 37 s.", "Its runs, timed or not, include those on the perfect crystal, and the semilocal search for the defect's structures."]}}